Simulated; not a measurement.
{"material": "amorphous Al₆₂Zr₂₄Mg₁₄ oxide", "nominal_atomic_percent": {"Al": 24.31, "Mg": 5.49, "O": 60.78, "Zr": 9.41}, "how_its_cells_were_made": "The learned potential PET-MAD-S 1.6 cooled 6 melts of about 99 atoms (starting temperature 3400 to 4400 K) at 74 to 96 K/ps, with its pressure corrected to DFT's, to 45% of their starting temperature, and then to 300 K in a few ps. VASP, in r²SCAN+rVV10 without spin, then relaxed each glass's atoms and volume at 0 K. Springs kept the hot anions from pairing. So fast a quench leaves more disorder than a real glass has, and the composition may really crystallise or unmix.", "cell": "Number 2 of 6. One cell's values scatter about the glass's.", "atoms_in_the_cell": {"Al": 24, "Mg": 5, "O": 61, "Zr": 10}, "structure": {"method": "A learned potential's quench, last relaxed in r²SCAN+rVV10 by our DFT code.", "cubic_cell_side_angstrom": 10.436, "positions_angstrom": {"Al": [[0.87, 6.22, 9.54], [3.86, 9.65, 0.01], [5.57, 0.38, 2.18], [2.29, 0.64, 6.26], [2.25, 8.44, 8.04], [0.19, 2.39, 0.47], [9.34, 7.43, 1.33], [2.24, 5.66, 6.71], [2.34, 1.05, 1.64], [2.39, 7.66, 4.03], [10.42, 9.86, 2.96], [4.78, 7.66, 8.47], [7.02, 5.74, 0.28], [0.56, 2.37, 3.71], [5.08, 4.85, 5.33], [9.13, 4.51, 2.35], [6.41, 8.43, 0.72], [6.83, 9.16, 8.02], [5.49, 1.62, 5.54], [0.54, 9.75, 0.05], [4.62, 9.26, 5.77], [4.02, 1.69, 8.28], [8.87, 4.22, 9.3], [7.25, 6.49, 3.88]], "Mg": [[4.13, 5.78, 0.49], [1.98, 3.55, 9.16], [4.87, 7.54, 2.97], [7.68, 1.81, 7.64], [3.7, 3.05, 3.36]], "O": [[7.12, 9.93, 1.41], [1.61, 9.5, 6.66], [8.73, 7.11, 2.96], [9.87, 3.19, 4.88], [1.95, 2.37, 0.54], [6.36, 7.41, 7.51], [1.87, 3.49, 3.34], [3.99, 0.52, 5.84], [0.69, 8.94, 8.96], [8.5, 4.83, 0.74], [2.13, 5.16, 10.36], [1.07, 0.84, 2.8], [7.89, 7.42, 0.32], [3.89, 8.41, 7.13], [7.32, 1.83, 5.59], [0.02, 3.32, 9.44], [6.46, 4.62, 6.44], [9.74, 5.77, 8.83], [3.93, 3.3, 9.09], [5.81, 0.55, 3.93], [10.16, 7.19, 6.69], [3.94, 1.43, 2.19], [4.94, 3.16, 4.77], [4.56, 6.06, 9.05], [2.32, 1.59, 7.76], [8.84, 3.68, 7.21], [9.09, 8.93, 5.34], [9.64, 0.93, 7.29], [1.23, 1.61, 5.3], [4.77, 9.29, 1.51], [4.29, 0.83, 9.8], [2.19, 10.06, 0.66], [7.88, 2.7, 9.49], [7.74, 4.58, 3.42], [0.35, 6.58, 0.79], [5.77, 4.37, 0.06], [9.95, 0.81, 0.1], [10.1, 9.05, 1.41], [1.46, 4.18, 7.25], [7.28, 0.27, 8.81], [3.79, 4.22, 1.77], [5.75, 8.8, 9.5], [0.05, 5.4, 3.18], [6.63, 8.24, 3.81], [3.3, 8.34, 9.48], [0.85, 8.51, 3.78], [5.53, 5.97, 4.1], [8.49, 8.53, 8.13], [5.72, 6.78, 1.21], [9.01, 0.31, 3.44], [3.94, 5.16, 6.61], [2.88, 6.71, 2.58], [10.03, 2.99, 2.04], [6.28, 9.77, 6.34], [1.87, 6.7, 8.09], [6.26, 1.81, 1.25], [3.84, 8.53, 4.37], [8.27, 6.11, 5.38], [7.33, 5.31, 8.9], [5.45, 2.17, 7.36], [1.77, 6.46, 5.17]], "Zr": [[8.31, 6.58, 7.48], [4.63, 2.81, 0.57], [7.96, 3.73, 5.28], [10.0, 9.39, 7.11], [10.1, 6.99, 4.7], [5.45, 4.51, 8.25], [0.2, 2.7, 6.81], [1.73, 5.15, 2.03], [7.82, 0.98, 0.09], [7.52, 9.92, 4.45]]}}, "density": {"method": "The volume that VASP's r²SCAN+rVV10 gave after the learned potential's quench.", "known_error": "It was 4% from the measured density (root mean square) in 45 oxide glasses and dense films.", "g_per_cm3": 3.88}, "thermal_conductivity": {"method": "Calculated by the harmonic theory of Allen and Feldman, in r²SCAN+rVV10 without spin, by our plane-wave PAW DFT code. That relaxed the cell's atoms again at its volume, to 0.003 eV/Å, and found its force constants by perturbation theory, at 500 eV and Γ. They were interpolated to 4×4×4 wavevectors, with the long-ranged forces of the Born charges. A mode's diffusivity sums its couplings to the others by the heat flux, and we gave that sum's delta function a Gaussian's standard deviation of 1.4 meV, which is four spacings of the lower half of the modes. The modes have Bose–Einstein statistics, and the structure is frozen at every temperature. Anharmonicity, the long free paths of sound waves, any electrons' heat and a film's interfaces are left out.", "known_error": "It usually reads low, and it failed its check on films. For about 55 bulk oxide glasses at room temperature, it gave a median 0.8 of the measured value, and 0.65 to 1.1 for eight in ten. About a quarter of those were measured as diffusivities, which we multiplied by our own heat capacities. For 19 oxide and nitride films the median was 0.8 too, but that range was 0.5 to 1.6, and it predicted the changes between one laboratory's films no better than assuming none. In–Zn and In–Ga–Zn oxides read 0.45 to 0.75, and no oxide of Hf or Zr could be checked. Other temperatures are nearly unchecked, and the cold values can be much lower still, as Si₃N₄'s was at 100 K.", "at_300_k_w_per_m_k": 1.21, "along_x_y_and_z_at_300_k_w_per_m_k": [1.28, 1.22, 1.12], "by_temperature_w_per_m_k": {"100 K": 0.487, "150 K": 0.75, "200 K": 0.95, "250 K": 1.1, "300 K": 1.21, "400 K": 1.34, "500 K": 1.42, "600 K": 1.47}}, "dielectric_response": {"method": "Perturbation theory in r²SCAN+rVV10 by our DFT code, on a shifted 2×2×2 mesh, with the ions' part from the harmonic modes at Γ. One soft mode can dominate that part in a cell.", "known_error": "These weren't themselves checked against measurements. In 356 oxide cells both constants were a median 2% above those of a method in VASP, whose static constant erred by about 25% against measured oxides. That one was 1.6 to 1.8 times too high for five of nine films with much La or Zr, and only 0.4 to 0.6 of the four highest measured constants, those of Nb₂O₅, SrTa₂O₆, LaLuO₃ and a bismuth borate.", "electronic_dielectric_constant": 3.35, "static_dielectric_constant": 11.2, "mean_born_charges_e": {"Al": 2.86, "Mg": 2.07, "O": -2.05, "Zr": 4.61}}, "run_times": ["r²SCAN+rVV10 relaxation, perturbation theory with a field and Allen–Feldman sums in our DFT code (100 atoms): 365 s on 16 vCPUs (AMD EPYC)."]}